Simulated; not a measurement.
{"formula": "Rb2LiAsO4", "space_group": "Cmc2_1", "property": "Seebeck coefficient against doping and temperature", "of": {"carriers": "holes"}, "method": {"name": "Boltzmann equation at a constant relaxation time, on r²SCAN's bands with spin–orbit coupling", "program": "The DFT code and BoltzTraP2 26.3.1", "known_error": "In our only tests with gaps over 1 eV in r²SCAN, on three oxides and TiCoSb, whose gaps reach 2.2 eV, it fell short of all 14 measured coefficients, typically by a third."}, "notes": ["BoltzTraP2 interpolated the bands from 113 k-points that symmetry leaves distinct, and misses further points near the edges by about 1 meV.", "Each mass is that of one parabolic band with as many holes and the same conductivity or Seebeck coefficient.", "While one sign of carrier conducts, the coefficient depends on how the relaxation time changes with energy, and not on its length. The second set of values has scattering in proportion to the density of states, which in doped crystals missed measurements by more, nearly always falling short, and sometimes had the wrong sign.", "Doping only moves the Fermi level in the static crystal's bands, which is crude at 10²¹ per cm³. Phonon drag and polarons are left out, and whether the crystal can be so doped or so heated isn't calculated.", "The remaining notes are on the crystal's structure and ground state.", "The gap in r²SCAN is typically 20 to 30% too narrow, by our tests."], "caution": "Some of these results are doubtful; see the notes after them.", "structure": {"cell": {"a": 5.803, "b": 11.713, "c": 7.876}, "sites": [["Rb", "4a", 0, 0.0583, 0], ["Rb", "4a", 0, 0.3962, 0.1483], ["Li", "4a", 0, 0.2039, 0.4192], ["As", "4a", 0, 0.3103, 0.7055], ["O", "4a", 0, 0.1666, 0.6732], ["O", "4a", 0, 0.3665, 0.5062], ["O", "8b", 0.2373, 0.355, 0.8107]], "relaxed_in": "r²SCAN", "starting_structure": "a measured one from the Crystallography Open Database"}, "values": {"net_doping_per_cm3": [1e+18, 1e+19, 1e+20, 1e+21], "seebeck_coefficient_microvolt_per_K": {"300 K": [732, 534, 338, 155], "600 K": [800, 602, 404, 207], "900 K": [836, 638, 440, 241]}, "seebeck_coefficient_with_scattering_by_density_of_states_microvolt_per_K": {"300 K": [653, 455, 262, 102], "600 K": [754, 556, 358, 168], "900 K": [805, 606, 408, 212]}, "seebeck_coefficient_by_axis_microvolt_per_K": {"a": {"300 K": [746, 548, 352, 165], "600 K": [805, 606, 408, 209], "900 K": [837, 638, 440, 241]}, "b": {"300 K": [698, 500, 306, 141], "600 K": [792, 594, 396, 203], "900 K": [835, 637, 439, 242]}, "c": {"300 K": [688, 490, 294, 113], "600 K": [782, 583, 386, 195], "900 K": [835, 637, 438, 244]}}, "conductivity_over_relaxation_time_1e18_per_ohm_m_s": {"300 K": [0.0054, 0.054, 0.53, 4.8], "600 K": [0.0035, 0.035, 0.35, 3.2], "900 K": [0.0023, 0.023, 0.23, 2.2]}, "conductivity_over_relaxation_time_by_axis_1e18_per_ohm_m_s": {"a": {"300 K": [0.012, 0.12, 1.2, 11], "600 K": [0.0085, 0.085, 0.84, 7.8], "900 K": [0.0057, 0.057, 0.56, 5.3]}, "b": {"300 K": [0.00058, 0.0057, 0.055, 0.42], "600 K": [0.00032, 0.0032, 0.031, 0.28], "900 K": [0.00021, 0.0021, 0.021, 0.19]}, "c": {"300 K": [0.0037, 0.037, 0.35, 2.5], "600 K": [0.0018, 0.018, 0.18, 1.5], "900 K": [0.0012, 0.012, 0.11, 1.1]}}, "fermi_level_below_the_valence_band_top_eV": {"300 K": [-0.15, -0.1, -0.03, 0.04], "600 K": [-0.38, -0.26, -0.14, -0.01], "900 K": [-0.62, -0.45, -0.27, -0.08]}, "conductivity_mass_in_electron_masses": {"300 K": [5.2, 5.2, 5.3, 5.9], "600 K": [8.0, 8.0, 8.0, 8.8], "900 K": [12, 12, 12, 13]}, "seebeck_mass_in_electron_masses": {"300 K": [6.3, 6.3, 6.4, 6.4], "600 K": [5.4, 5.4, 5.4, 5.1], "900 K": [4.7, 4.7, 4.7, 4.5]}, "highest_power_factor_over_relaxation_time_1e10_W_per_m_K2_s": {"300 K": 12, "600 K": 14, "900 K": 13}, "doping_at_that_power_factor_per_cm3": {"300 K": 9e+20, "600 K": 1e+21, "900 K": 1e+21}, "seebeck_coefficient_at_that_power_factor_microvolt_per_K": {"300 K": 167, "600 K": 207, "900 K": 241}, "gap_of_these_bands_eV": 4.58}, "ground_state": {"method": "r²SCAN", "program": "dft", "energy_above_hull_meV_per_atom": 0, "magnetic_order": "none"}, "notes_on_the_results": {"notes": ["The holes are so heavy that they may hop rather than move in bands, which the calculation assumes.", "The bands have a gap of 4.58 eV, against a gap of 4.58 eV without spin–orbit coupling.", "Within 0.3 eV of their top, the valence bands have maxima at the zone-boundary point k = (0, 1, 0) (one valley), at the zone-boundary point k = (0, 0, 0.5) (one valley, 0.06 eV lower), at Γ (one valley, shared by 2 bands, 0.21 eV lower) and at the zone-boundary point k = (0, 1, 0) (one valley, 0.30 eV lower). Here k is in the reciprocal axes of the conventional cell. Valleys with a barrier of under 15 meV between them count as one.", "The values without an axis are for grains of all orientations side by side. It can conduct under 5% as well along b as it does at best, so the coefficient there is of little use.", "The highest power factor is sought among the dopings of 10¹⁷ to 10²¹ per cm³ that give the coefficient the carriers' own sign, and leave the Fermi level within 0.5 eV of the gap. At 600 and 900 K it is still rising at one of those limits."]}, "run_times": {"this_property": ["r²SCAN+SOC single point with band energies, 3 runs (16 atoms, 45 k-points): from 20 s (bands at 37 k-points) to 49 s (bands at 83 k-points) on 16 vCPUs (AMD EPYC), summing to 90 s.", "BoltzTraP2, band interpolation and Boltzmann transport (16 atoms, 28 bands, 113 irreducible k-points): 9 s on 4 vCPUs (AMD EPYC).", "BoltzTraP2, band interpolation and search for valleys (16 atoms, 28 bands, 113 irreducible k-points): 3 s on 4 vCPUs (AMD EPYC).", "Together these used 25 vCPU-minutes."]}}